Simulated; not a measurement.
{"formula": "LaPtGe2", "space_group": "Cmcm", "property": "Bader charges", "method": {"name": "r²SCAN, with Bader's analysis of the density", "program": "our DFT code", "known_error": "In our tests on over 100 crystals, our DFT code's and VASP's mean charges of an element differed by 0.01 e in the median, and by about 0.3 e at most, in perchlorates, where our DFT code's match a calculation with all the electrons."}, "notes": ["Sites are numbered by element in the order of the structure's list, and are given only where an element's atoms differ by 0.05 e or more.", "A Bader charge is not an oxidation state: in a salt it's usually smaller, and in an alloy it also counts how the atoms share the space.", "Our own script averages the atoms' charges, and gives any maximum of the density on a bond between two like atoms of a non-metal or metalloid to those atoms.", "Electrons between the atoms, as in an electride, count as an atom's unless the density has a maximum there.", "The values leave out spin–orbit coupling."], "caution": "The crystal's structure or ground state is in some doubt; see the notes after the results.", "structure": {"cell": {"a": 4.43, "b": 17.27, "c": 4.432}, "sites": [["La", "4c", 0, 0.1086, 0.25], ["Pt", "4c", 0, 0.3203, 0.25], ["Ge", "4c", 0, 0.4635, 0.25], ["Ge", "4c", 0, 0.7499, 0.25]], "relaxed_in": "r²SCAN", "starting_structure": "a calculated one from the Open Quantum Materials Database"}, "values": {"mean_charges_e": {"La": 1.59, "Pt": -1.27, "Ge": -0.16}, "charges_of_unlike_sites_e": {"Ge1": -0.59, "Ge2": 0.27}, "mean_basin_volumes_Å3": {"La": 22.2, "Pt": 23.3, "Ge": 19.6}}, "ground_state": {"method": "r²SCAN", "program": "our DFT code", "energy_above_hull_meV_per_atom": 0, "magnetic_order": "none"}, "notes_on_the_results": {"notes": ["The remaining notes are on the crystal's structure and ground state.", "Learned potentials relaxed some other structures of this formula and put them higher, and DFT didn't calculate them, so one may still be lower."]}, "run_times": {"this_property": ["Our DFT code, r²SCAN single point with Bader charges (8 atoms, 540 k-points): 26 s on 4 vCPUs (AMD EPYC)."]}}